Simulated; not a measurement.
{"formula": "Tl2CeCu2Se4", "space_group": "C2/m", "property": "band gap", "method": {"name": "HSE06, without phonons or spin–orbit coupling, but for the values that name the coupling", "program": "dft", "known_error": "In our three tests on gaps that end in an empty f level, HSE06 without spin–orbit coupling lay 0 to 1.1 eV above the measured optical gap."}, "notes": ["The change that spin–orbit coupling makes to the gap is from HSE06 made self-consistent with it.", "Coordinates of k are in the reciprocal axes of the conventional cell.", "The remaining notes are on the crystal's structure and ground state.", "r²SCAN leaves the 4f electron of trivalent Ce at the Fermi level, which can make an insulator a metal. A partly filled 4f shell has several states in r²SCAN, and a calculation can end in one that is up to 0.1 eV per atom above the lowest."], "caution": "The crystal's structure or ground state is in some doubt; see the notes after the results.", "structure": {"cell": {"a": 14.756, "b": 4.064, "c": 7.856, "beta": 109.3}, "sites": [["Tl", "4i", 0.1383, 0, 0.5672], ["Ce", "2a", 0, 0, 0], ["Cu", "4i", 0.3168, 0, 0.0096], ["Se", "4i", 0.2022, 0, 0.1808], ["Se", "4i", 0.4756, 0, 0.238]], "relaxed_in": "r²SCAN+rVV10", "starting_structure": "a calculated one from the Alexandria database"}, "values": {"band_gap_eV": 1.16, "gap_type": "indirect", "valence_top_at": "Γ", "conduction_bottom_at": "zone-boundary point k = (0.5, 0.5, −0.5)", "least_direct_gap_eV": 1.43, "least_direct_gap_at": "zone-boundary point k = (1, 0, −0.5)", "band_gap_with_spin_orbit_eV": 1.01, "least_direct_gap_with_spin_orbit_eV": 1.31}, "ground_state": {"method": "r²SCAN+rVV10", "program": "dft", "energy_above_hull_meV_per_atom": 0, "band_gap_eV": 0.33, "band_gap_with_spin_orbit_eV": 0.22, "magnetic_order": "none"}, "notes_on_the_results": {"notes": ["The coupling changes the ground state's gap by at most a third, and on average narrows its direct gaps by under a third of the least one, so the bands are taken not to be inverted by it.", "The remaining notes are on the crystal's structure and ground state.", "Its Ce comes out tetravalent, with no moment, which is doubtful in a compound without N, O, F or Cl: in our tests Ce was trivalent in all 30 such compounds that had a gap and a measured structure, though most of their formulas ask for that. So the real crystal, if it exists, may have moments on Ce, and then a narrower gap or none, whatever the method's usual error."]}, "run_times": {"this_property": ["HSE06 single point with band energies, 3 runs (9 atoms, bands at 5 k-points): from 1.8 min (36 k-points) to 3.8 min (80 k-points) on 16 vCPUs (AMD EPYC), summing to 7.7 min.", "HSE06+SOC single point with band energies (9 atoms, 48 k-points, bands at 3 k-points): 8.4 min on 32 vCPUs (AMD EPYC).", "Together these used 6.6 vCPU-hours."]}}